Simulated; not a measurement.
{"formula": "LaYIrO6", "space_group": "P-31c", "property": "orbital make-up of the electronic states", "method": {"name": "r²SCAN, with Löwdin's projections of the states", "program": "our DFT code", "known_error": "In our tests on 61 crystals, our DFT code and VASP agreed within 0.05 eV on a centre and 1 point on a share nine times in ten, but another choice of orbitals often changes a share by 10 to 60% of itself, and typically moves a centre by 0.1 eV, or by 0.3 for an early metal's d and 0.7 for a metal's p."}, "notes": ["Our DFT code projects the states on free atoms' orbitals, made orthogonal by Löwdin's method, and our own script averages over energy, so counts and shares are approximate.", "A shell's centre is the mean energy of the middle 80% of its filled states, over all its element's atoms, and its marks are the means around their 10% and 90% points. Its count includes its share of the bonds, so a formally empty shell has one too.", "What a shell has below the lowest energy that is counted, as in the 2s bands of N, O and F, is left out, so its count can be short.", "Energies are from the valence-band top, and states are counted down to −12 eV. A shell may have gaps between its marks, so its centre is a mean and needn't be a level. Weight in a distant band can pull a mark far out, and the centre too.", "The shares of the highest filled and the lowest empty state are means over any states that are degenerate with them. Those within 0.3 eV can differ, since a flatter band nearby can outweigh that state.", "The rest of the states lies in shells that aren't named, such as most elements' outer s, or in no orbital, as between the atoms. Most metals' empty p shells aren't projected on, so their neighbours' counts and shares take in part of that weight.", "The d shells of La and Y are wide enough to take in part of the neighbours' states, so their weight in the filled states can be too high.", "The f shell of La is empty in the free atom, so its count is mixed in from other states, and its weight in the filled states depends much on the projection.", "These states are calculated without spin–orbit coupling, which would split Ir 5d.", "The remaining notes are on the crystal's structure and ground state.", "With spin–orbit coupling a gap in r²SCAN is usually too narrow, so it needn't be nearer the real one than the gap without.", "The magnetic orders were compared without spin–orbit coupling, which is strong on Ir, and can change which is lowest.", "r²SCAN can choose the wrong magnetic order, or give one to a crystal that really has none."], "caution": "The crystal's structure or ground state is in some doubt; see the notes after the results.", "structure": {"cell": {"a": 5.516, "c": 10.064}, "sites": [["La", "2b", 0, 0, 0], ["Y", "2c", "1/3", "2/3", 0.25], ["Ir", "2d", "2/3", "1/3", 0.25], ["O", "12i", 0.0428, 0.3803, 0.6409]], "relaxed_in": "r²SCAN", "starting_structure": "a calculated one from the Alexandria database"}, "values": {"filled_shells": {"La 5d": {"electrons_per_atom": 1.0, "centre_eV": -3.12, "lower_mark_eV": -6.0, "upper_mark_eV": -1.0}, "La 4f": {"electrons_per_atom": 0.2, "centre_eV": -2.08, "lower_mark_eV": -4.7, "upper_mark_eV": -0.5}, "Y 4d": {"electrons_per_atom": 1.1, "centre_eV": -3.19, "lower_mark_eV": -5.8, "upper_mark_eV": -1.2}, "Ir 5d": {"electrons_per_atom": 6.0, "centre_eV": -5.01, "lower_mark_eV": -6.3, "upper_mark_eV": -0.3}, "O 2p": {"electrons_per_atom": 4.8, "centre_eV": -2.65, "lower_mark_eV": -5.6, "upper_mark_eV": -0.9}}, "shares_within_0.3_eV_of_the_valence_band_top_percent": {"O 2p": 60, "Ir 5d": 33, "La 5d": 2, "Y 4d": 1, "La 4f": 1, "the rest": 3}, "shares_within_0.3_eV_of_the_conduction_band_bottom_percent": {"Ir 5d": 51, "O 2p": 39, "La 5d": 5, "Y 4d": 2, "La 4f": 1, "the rest": 3}, "shares_of_the_highest_filled_state_percent": {"O 2p": 62, "Ir 5d": 33, "La 5d": 1, "Y 4d": 1, "La 4f": 1, "the rest": 2}, "shares_of_the_lowest_empty_state_percent": {"Ir 5d": 54, "O 2p": 31, "La 5d": 10, "Y 4d": 2, "the rest": 2}}, "ground_state": {"method": "r²SCAN", "program": "our DFT code", "energy_above_hull_meV_per_atom": 64, "magnetic_order": "antiferromagnetic"}, "notes_on_the_results": {"notes": ["The remaining notes are on the crystal's structure and ground state.", "The ground state's band edges weren't searched for again with spin–orbit coupling, so its gap with that may be too wide.", "Without a U, the gap in r²SCAN of a compound with moments on an open d shell can be several times too narrow."]}, "run_times": {"this_property": ["Our DFT code, r²SCAN single point with density of states (36 atoms, 54 k-points, 360-point k-mesh for the density of states, spin-polarised): 3.4 min on 16 vCPUs (AMD EPYC)."]}}